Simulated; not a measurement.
{"formula": "Zr4AlSi", "space_group": "P4/mcc", "property": "plasma frequency and Fermi velocity", "method": {"name": "r²SCAN", "program": "The DFT code and BoltzTraP2 26.3.1", "known_error": "In our tests on 28 metals, its plasma frequencies missed the measured ones by 13% in the median and were mostly too high, most of all in the magnets Fe and FeSn, at 1.7 and 2.6 times the measured."}, "notes": ["BoltzTraP2 interpolated the bands from 1375 irreducible k-points. The sums over the Fermi surface are at 300 K, without spin–orbit coupling. The plasma frequency is Drude's, unscreened. All electrons are taken to have one mean free path λ, which isn't calculated. Correlations that make electrons heavier are left out."], "values": {"plasma_frequency_eV": 3.36, "rms_fermi_velocity_1e5_m_per_s": 3.44, "resistivity_times_mean_free_path_1e-16_ohm_m2": 16.0, "lowest_plasma_frequency_eV": 3.09, "highest_plasma_frequency_eV": 3.84, "resistivity_times_mean_free_path_along_best_axis_1e-16_ohm_m2": 13.1, "resistivity_times_mean_free_path_along_worst_axis_1e-16_ohm_m2": 18.0}, "structure": {"cell": {"a": 6.705, "c": 5.389}, "sites": [["Zr", "8m", 0.1601, 0.3513, 0], ["Al", "2a", 0, 0, 0.25], ["Si", "2c", 0.5, 0.5, 0.25]], "relaxed_in": "r²SCAN", "starting_structure": "a calculated one from the Alexandria database"}, "ground_state": {"method": "r²SCAN", "program": "dft", "energy_above_hull_meV_per_atom": 24, "magnetic_order": "none"}, "notes_on_the_results": {"notes": ["The plasma frequency is 3.09 eV in the ab plane and 3.84 along c, with a root mean square of 3.36. On their own k-mesh, these sums have 0.73 states per eV and atom at the Fermi level.", "The resistivity times λ is 18.0 × 10⁻¹⁶ Ω m² in the ab plane and 13.1 along c, with a harmonic mean of 16.0."]}, "run_times": {"this_property": ["r²SCAN single point with band energies (12 atoms, 180 k-points, bands at 42 k-points): 20 s on 4 vCPUs (Intel Xeon).", "r²SCAN single point with band energies, 8 runs (12 atoms, 180 k-points): from 9 s (bands at 96 k-points) to 39 s (bands at 320 k-points) on 16 vCPUs, summing to 2.5 min.", "BoltzTraP2, band interpolation and Boltzmann transport, 5 runs (12 atoms, 9 bands): from 2 s (42 irreducible k-points) to 17 s (1,375 irreducible k-points) on 4 vCPUs (AMD EPYC), summing to 30 s.", "Together these used 44 vCPU-minutes."]}}